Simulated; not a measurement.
{"formula": "HfO2", "space_group": "P2_1/c", "property": "point defect", "of": {"defect": "Se on O's site", "site": ["O", "4e", 0.4302, 0.1667, 0.6556]}, "method": {"name": "r²SCAN supercell at one k-point, searched from several starting structures in PBEsol, corrected for its size, and set against HSE06's band edges, with the energies of the states that are stable or nearly so from a larger supercell of 144 atoms", "program": "VASP 6.6.1, with our DFT code for the band edges and the permittivity, and pydefect 0.10.1 for the correction", "known_error": "This sort of defect wasn't checked systematically, but donors' levels deeper than 0.1 eV were 0.4 eV from measured ones on average, and anion vacancies' 0.6 eV; formation energies were 0.5 eV off for Schottky and Frenkel pairs, nearly all in halides, and a like calculation of neutral oxygen vacancies was 0.8 eV off; those tests had no larger supercell."}, "notes": ["The remaining notes are on the crystal's structure and ground state.", "The gap in r²SCAN is typically 20 to 30% too narrow, by our tests."], "caution": "Some of these results are doubtful; see the notes after them.", "values": {"host_band_gap_eV": 5.69, "stable_charges": [4, 2, 0, -2], "further_charges_may_be_stable": true, "transition_levels": [{"charges": "+4/+2", "above_valence_band_eV": 1.46, "below_conduction_band_eV": 4.23}, {"charges": "+2/0", "above_valence_band_eV": 2.17, "below_conduction_band_eV": 3.51}, {"charges": "0/-2", "above_valence_band_eV": 5.5, "below_conduction_band_eV": 0.18}], "formation_energy_with_fermi_level_at_valence_band_top_eV": {"+4": -3.97, "+3": -2.3, "+2": -1.05, "+1": 1.33, "0": 3.29, "-1": 8.96, "-2": 14.3}, "formation_energy_with_fermi_level_in_mid_gap_eV": 3.29, "growth_for_these_energies": {"favours_the_defect": "most", "chemical_potentials_from_elements_at_0_K_eV": {"Se": 0.0, "O": -3.37}, "in_equilibrium_with": ["solid HfSe₂ from the Materials Project"]}, "capture_of_a_carrier": {"charge_before": 2, "captures": "electron", "zero_phonon_line_eV": 3.31, "relaxation_energy_eV": 2.24, "mean_phonon_energy_meV": null, "huang_rhys_factor": null, "classical_barrier_to_nonradiative_capture_eV": null, "emission_peak_if_radiative_eV": 1.06, "emission_width_at_300_K_eV": 0.9}}, "structure": {"cell": {"a": 5.115, "b": 5.181, "c": 5.296, "beta": 99.48}, "sites": [["Hf", "4e", 0.2238, 0.0419, 0.2918], ["O", "4e", 0.0519, 0.7424, 0.5216], ["O", "4e", 0.4302, 0.1667, 0.6556]], "relaxed_in": "r²SCAN", "starting_structure": "a measured one from the Crystallography Open Database"}, "ground_state": {"method": "r²SCAN", "program": "our DFT code", "energy_above_hull_meV_per_atom": 0, "magnetic_order": "none"}, "notes_on_the_results": {"notes": ["Charges from +4 to −2 were calculated, in a supercell of 72 atoms whose images lie 9.5 Å apart. There, at one mean-value k-point, away from Γ, VASP relaxed 96 defect structures with PBEsol, and then, with r²SCAN, the best at each charge that the defect held. A relaxation stops, often at its first step in the second functional, once it is predicted to gain under 4 meV more in the first or 8 meV in the second, and that gain is counted. One that runs out of steps may have up to 50 meV left. The size correction (after Kumagai and Oba) uses a static permittivity of 15 to 20 by axis. Each of two sites of O had its own search through the charges. The numbers here are for the site O2, on which the defect costs least in r²SCAN, to within 0.1 eV, in mid-gap.", "Aligned by the mean electrostatic potential, HSE06's valence-band top lies 0.69 eV below r²SCAN's, and its conduction-band bottom 0.45 eV above r²SCAN's, whose gap is 4.55 eV with the supercell's settings. These values leave out spin–orbit coupling, which hardly changes the ground state's gap. Unless it is said below, a deep level stays put while those edges move, so its depth changes by that edge's shift.", "With r²SCAN, VASP also relaxed the states that are stable or nearly so in a larger supercell, of 144 atoms whose images lie 12.4 Å apart, and corrected them likewise. That changed their energies by +0.11 eV at +4, +0.04 eV at +3, +0.03 eV at +2, +0.03 eV at +1, −0.02 eV at 0, +0.07 eV at −1 and +0.07 eV at −2. The results include those changes, while the structures, the relaxation that follows a capture and any other state's energy are the first cell's. Counting from the valence-band top, the first cell alone gave (+4/+2) at 1.50 eV; (+2/0) at 2.20 eV; (0/−2) at 5.46 eV.", "The level (+4/+2) takes more than one electron at once (negative U), and there the charge +3 lies 0.21 eV higher. The level (+2/0) takes more than one electron at once (negative U), and there the charge +1 lies 0.21 eV higher. The level (0/−2) takes more than one electron at once (negative U), and there the charge −1 lies 0.17 eV higher.", "At a charge of 0, it has 4 Hf at 2.44 to 2.93 Å and 7 O at 2.69 to 2.94 Å, where O had 3 Hf at 2.04 to 2.14 Å and 5 O at 2.53 to 2.94 Å, and lies 0.8 Å off the site. At a charge of +2, it has 2 O at 2.00 to 2.18 Å, where O had 3 Hf at 2.04 to 2.14 Å (of which 3 Hf are now 2.51 to 2.92 Å away), and lies 1.4 Å off the site. At a charge of −2, it has 4 Hf at 2.43 to 2.73 Å and 5 O at 2.60 to 2.95 Å, where O had 3 Hf at 2.04 to 2.14 Å and 3 O at 2.79 to 2.93 Å, and lies 1.2 Å off the site. At a charge of +4, it has 3 O at 1.82 to 2.03 Å, where O had 3 Hf at 2.04 to 2.14 Å (of which 3 Hf are now 2.58 to 3.29 Å away), and lies 1.8 Å off the site.", "At a charge of +2 the defect can capture an electron from the conduction-band bottom, which frees 3.31 eV. The atoms then rearrange, by 21.7 amu^½ Å in mass-weighted distance, and give 2.24 eV to phonons, so the emission peaks at 1.06 eV. Of that relaxation, 0.34 eV is the correction for the cell's size, mostly for the ions' polarisation beyond it. The motion and its forces are only those within the cell. An atom moves by 1.5 Å or more, so that distance is too long if a like site lies nearer. By the forces that set off that motion, the phonons' mean energy is 48 meV, and so the Huang–Rhys factor is 47. That makes the band 0.77 eV wide at half its height in the cold, and 0.90 eV at 300 K. The two states' parabolas cross 0.13 eV up, which is the classical barrier to capture without light. Any error in HSE06's gap passes into these energies. This capture is at the level (+2/+1), 2.38 eV above the valence-band top and 3.31 eV below the conduction-band bottom. That isn't among the levels above, since the state at a charge of +1 misses being stable by 0.21 eV where it comes nearest. In that state, with one unpaired electron and 65% of the atoms' spin on one Se and one O, it has 4 Hf at 2.48 to 2.91 Å and 9 O at 2.49 to 2.99 Å, where O had 3 Hf at 2.04 to 2.14 Å and 4 O at 2.53 to 2.94 Å, and lies 1.0 Å off the site. One pair of parabolas doesn't describe so long a move, so the phonons' energy, the Huang–Rhys factor and the barrier can't be trusted. In our tests in GaN, this method's emission peaks were 0.15 to 0.9 eV too low.", "That near the conduction-band bottom, and at so high a charge, (0/−2) may not lie in the gap at all, given the error of the correction for the cell's size.", "The levels on the other site are only for information, and are from r²SCAN's energies in the first supercell, counted from HSE06's valence-band top. On O1 it costs 0.61 eV more in mid-gap, and has (+4/0) at 2.01 eV; (0/−1) at 5.23 eV; (−1/−2) at 5.48 eV, though not all of that is settled.", "O₂ is taken as no richer than at 1000 K and 1 bar, and all else is at 0 K. With the Fermi level less than 0.99 eV above the valence-band top its energy is below zero, so it would form until it had pushed the Fermi level back.", "The size correction reaches 2.4 eV in the first supercell, so the energy at a charge of +4 is less sure. The level (0/−2) lies inside r²SCAN's own conduction band, and would leave the gap if it moved with that edge to HSE06's. No charge more positive than +4 was calculated, though it may reach one, so a level may be missing, and the formation energy too high. An electron that might trap itself beside it wasn't sought. Only the nearest neighbours are listed, so longer bonds may be left out. An element's sites are numbered in the order in which the structure lists them. HSE06 often makes so wide a gap too narrow, by a few tenths of an eV or, in the widest, by over 2 eV, so levels may lie further from one edge or both than is given, and one just inside the true gap may be missed. The edges' error also passes into the formation energies of charged states, and of those with a shallow or localised carrier.", "The functionals r²SCAN, HSE06 and DD-RSH-CAM agree that this defect can turn positive (a donor level) or negative (an acceptor level), and that it is stable at a charge of +4, +2, 0 and −2. A level counts here however deep it is, and needn't dope the crystal. Further charges may be stable in each. Of the levels that can be compared, (+4/+2) differs most: r²SCAN, HSE06 and DD-RSH-CAM put it 26%, 27% and 34% of the way up their gaps, and differ by 8% of the gap. These results aren't independent: each hybrid starts from r²SCAN's structures and spins and tries no other charge, and r²SCAN takes HSE06's band edges."]}, "run_times": {"this_property": ["Our DFT code, r²SCAN single point (12 atoms, 72 k-points): 15 s on 4 vCPUs (Intel Xeon).", "Our DFT code, HSE06 single point with band energies (12 atoms, 40 k-points, bands at 5 k-points): 63 s on 16 vCPUs (Intel Xeon).", "Our DFT code, r²SCAN single point with band energies (12 atoms, 126 k-points, bands at 4 k-points): 15 s on 4 vCPUs (Intel Xeon).", "Our DFT code, r²SCAN DFPT Γ-point phonons, permittivity and Born charges with their ground state (12 atoms, 72 k-points, further k-points of its own for the field's response): 29 s on 16 vCPUs (Intel Xeon).", "pydefect, finite-size charge corrections, 109 runs: 1 to 3 s each on 4 vCPUs (AMD EPYC), summing to 4.0 min.", "Its runs, timed or not, include those on the perfect crystal, and any on an element, but not those behind its hull of competing phases."]}}